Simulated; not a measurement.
{"formula": "C16H4F8S4", "space_group": "P2_1/c", "property": "Bader charges", "method": {"name": "r²SCAN+rVV10, with Bader's analysis of the density", "program": "our DFT code", "known_error": "In our tests on over 100 crystals, our DFT code's and VASP's mean charges of an element differed by 0.01 e in the median, and by about 0.3 e at most, in perchlorates, where our DFT code's match a calculation with all the electrons."}, "notes": ["Sites are numbered by element in the order of the structure's list, and are given only where an element's atoms differ by 0.05 e or more.", "A Bader charge is not an oxidation state: in a salt it's usually smaller, and in an alloy it also counts how the atoms share the space.", "Our own script averages the atoms' charges, and gives any maximum of the density on a bond between two like atoms of a non-metal or metalloid to those atoms."], "caution": "The crystal's structure or ground state is in some doubt; see the notes after the results.", "structure": {"cell": {"a": 8.374, "b": 6.247, "c": 15.12, "beta": 99.04}, "sites": [["C", "4e", 0.0217, 0.2338, 0.0775], ["C", "4e", 0.0384, 0.1035, 0.0034], ["C", "4e", 0.0663, 0.6674, 0.3585], ["C", "4e", 0.1253, 0.167, 0.9351], ["C", "4e", 0.1386, 0.0352, 0.8643], ["C", "4e", 0.3437, 0.7079, 0.6621], ["C", "4e", 0.373, 0.5074, 0.6913], ["C", "4e", 0.4694, 0.5225, 0.5378], ["H", "4e", 0.2908, 0.6687, 0.1983], ["H", "4e", 0.3472, 0.0538, 0.2546], ["S", "4e", 0.3955, 0.723, 0.0592], ["S", "4e", 0.4581, 0.1681, 0.1223], ["F", "4e", 0.0842, 0.7064, 0.7897], ["F", "4e", 0.0906, 0.0731, 0.5871], ["F", "4e", 0.1987, 0.1435, 0.4377], ["F", "4e", 0.2202, 0.0989, 0.8]], "relaxed_in": "r²SCAN+rVV10", "starting_structure": "a measured one from the Crystallography Open Database"}, "values": {"mean_charges_e": {"C": 0.24, "H": 0.13, "S": 0.24, "F": -0.67}, "charges_of_unlike_sites_e": {"C1": 0.64, "C2": 0.08, "C3": 0.64, "C4": 0.65, "C5": 0.64, "C6": -0.2, "C7": -0.19, "C8": -0.3}, "mean_basin_volumes_Å3": {"C": 9.3, "H": 6.1, "S": 24.3, "F": 14.7}}, "ground_state": {"method": "r²SCAN+rVV10", "program": "our DFT code", "energy_above_hull_meV_per_atom": 363, "magnetic_order": "none"}, "notes_on_the_results": {"notes": ["The remaining notes are on the crystal's structure and ground state.", "Its volume ends 5% smaller than in the measured structure from which it began. The calculation leaves out thermal and zero-point expansion.", "In our tests on crystals of molecules, so narrow a gap in r²SCAN+rVV10 was typically 25 to 40% narrower than HSE06's, which may itself be too narrow."]}, "run_times": {"this_property": ["Our DFT code, r²SCAN+rVV10 single point with Bader charges (64 atoms, 50 k-points): 54 s on 16 vCPUs (Intel Xeon)."]}}